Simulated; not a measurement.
{"reaction": "Mo(NEt2)5 → Mo(NHEt)(NEt2)4 + C2H4", "what": "Loss of an alkene from NEt2 in pentakis(diethylamido)molybdenum, in the gas", "ligands": {"NEt2": "diethylamido", "NHEt": "ethylamido"}, "about": "Each species is calculated as one uncharged molecule in vacuum, in its lowest form found, whatever its form in a real solid, liquid or vapour. Molecules are chosen to fill series, and some have never been made.", "series": ["Loss of an alkene from NEt2 in M(NEt2)5, in the gas", "Loss of an alkene from X in MoX5, in the gas"], "method": {"program": "The DFT code, in Gaussian basis sets, with all electrons and scalar relativity (X2C).", "structures": "Shapes, conformers and spins were searched with the learned potential OrbMol-v2. The lowest few of each spin were then relaxed in PBE0-D3(BJ), which also gave the harmonic vibrations. That used x2c-TZVPPall on C and H, and the energies' basis on other atoms.", "energies": "Single points on those structures, each with a search for lower electronic states, in x2c-TZVPPall (quadruple zeta from K on) with added diffuse functions, and with no counterpoise correction. Open shells are unrestricted, and so is a singlet where that lowers it. Each species has the spin that is lowest in ωB97M-V, which is the main method. ωB97M(2) is a double hybrid. Its second-order term can fail badly for a partly filled d shell, above all in the first row.", "thermal_terms": "An ideal gas at 1 bar, of rigid rotors with PBE0-D3(BJ)'s unscaled harmonic vibrations. The entropy of modes under about 100 cm⁻¹ is damped by Grimme's formula. Only one conformer counts, so entropies and free energies of floppy molecules are rough. All the methods share these terms, and the spin–orbit shift.", "charges_and_bond_orders": "Intrinsic charges and spin populations come from the DFT code's own form of intrinsic atomic orbitals, and bond orders are Wiberg–Mayer indices in similar orbitals.", "spin_orbit_coupling": "Its shift is that of self-consistent two-component PBE0, in a triple-zeta basis with spin–orbit core potentials on heavy atoms. A light degenerate radical has its first-order lowering instead, and a free F, Cl or Br atom has its hydride's shift plus that lowering (an atom's from the DFT code's built-in PBE atom)."}, "check_against_measurements": "This kind of step is unchecked, as the check had no such case. On 16 measured enthalpies of reductive elimination (of H2, CH4, SiH4 or a halogen, mostly from groups 13 and 14), ωB97M-V is off by a mean of 11 kJ/mol (3.7%), and passes the marks that were set beforehand.", "check_of_the_search": "Of 139 random reactions that were searched again, with 2.5 times the effort and other random starts, 0 of 263 species and 2 of 32 saddles came out over 4 kJ/mol lower. The largest fall in a barrier was 41 kJ/mol (13%). The reaction enthalpies moved by a mean of 0.1 kJ/mol (0.04%). That leaves out 1 whose repeat hadn't ended.", "products_less_reactants": {"enthalpy_at_298_K_kJ_per_mol": {"ωB97M-V": 37.9, "PBE0-D3(BJ)": 49.2, "r²SCAN-D4": 43.0, "ωB97M(2)": 45.6}, "agreement": "The 4 values agree on its sign. They span 11 kJ/mol, or 30% of ωB97M-V's.", "its_parts_kJ_per_mol": {"ωB97M-V electronic energy": 50.2, "spin–orbit shift": 0.0, "PBE0-D3(BJ) zero-point energy": -18.2, "heating to 298 K": 5.8}, "PBE0-D3(BJ)_entropy_at_298_K_J_per_mol_K": 194, "ωB97M-V_Gibbs_energy_at_1_bar_kJ_per_mol": {"298 K": -20, "500 K": -58, "700 K": -94}, "D3(BJ)_dispersion's_part_of_PBE0's_value_kJ_per_mol": 27.8}, "barrier": {"path": "One step, in the reactant's spin, in which a hydrogen moves from the alkyl group's second carbon to the ligand's donor atom, whose bond to that group breaks. No other mechanism was searched, and one may be faster.", "search": "It's the lowest found in 56 tries with the learned potential OrbMol-v2, refined in PBE0-D3(BJ). Only the potential's own saddle, which lies close by, was followed downhill to both sides.", "check_against_measurements": "This kind of step is unchecked, as the check had no such case. A check on 9 measured activation energies (of β-hydride elimination from alkyls of B, Al and Ga, and of the decay of SiH4, Si2H6 and GeH4) missed its marks, as only 5 gave a saddle in PBE0. With ωB97M-V added for such saddles, 9 of the same cases give one, and ωB97M-V is off by a mean of 10 kJ/mol (6.3%), and most on Si2H6, whose saddle lies under its products. Its changes between like molecules are 83% off, and too few are clear for a verdict.", "from_the_separate_reactants_to_the_saddle_without_tunnelling": {"enthalpy_at_298_K_kJ_per_mol": {"ωB97M-V": 264.8, "PBE0-D3(BJ)": 257.7, "r²SCAN-D4": 251.9, "ωB97M(2)": 272.7}, "agreement": "The 4 values agree on its sign. They span 21 kJ/mol, or 8% of ωB97M-V's.", "its_parts_kJ_per_mol": {"ωB97M-V electronic energy": 282.0, "spin–orbit shift": -0.1, "PBE0-D3(BJ) zero-point energy": -18.1, "heating to 298 K": 1.0}, "PBE0-D3(BJ)_entropy_at_298_K_J_per_mol_K": 9, "ωB97M-V_Gibbs_energy_at_1_bar_kJ_per_mol": {"298 K": 262, "500 K": 261, "700 K": 261}, "D3(BJ)_dispersion's_part_of_PBE0's_value_kJ_per_mol": 0.8}, "saddle_in_PBE0-D3(BJ)": {"imaginary_wavenumber_cm⁻¹": 1496, "breaking": [{"bond": "C–H", "length_Å": 1.628, "order": 0.34}, {"bond": "N–C", "length_Å": 1.511, "order": 0.93}], "forming": [{"bond": "N–H", "length_Å": 1.189, "order": 0.54}], "moving_hydrogen's_intrinsic_charge_e": 0.24, "centre's_intrinsic_charge_e": 1.41, "atoms_Å": "Mo 0.000 0.000 0.000; C -1.257 -0.632 -3.674; C -1.854 -0.332 -2.309; N -1.083 0.599 -1.500; C -1.065 1.964 -1.995; C -2.413 2.661 -1.882; H -1.139 0.265 -4.286; H -1.917 -1.313 -4.216; H -0.284 -1.115 -3.582; H -1.972 -1.269 -1.757; H -2.872 0.053 -2.444; H -0.735 2.005 -3.041; H -0.326 2.518 -1.415; H -2.323 3.695 -2.220; H -2.768 2.670 -0.850; H -3.175 2.179 -2.495; C -2.470 -2.542 2.720; C -1.675 -1.343 2.230; N -1.785 -1.038 0.800; C -3.210 -0.696 0.436; C -3.657 -1.994 -0.212; H -2.179 -3.456 2.201; H -2.295 -2.681 3.789; H -3.541 -2.408 2.566; H -1.984 -0.454 2.786; H -0.622 -1.495 2.472; H -3.746 -0.393 1.342; H -3.217 0.159 -0.238; H -4.112 -1.892 -1.198; H -4.288 -2.615 0.426; H -2.084 -2.022 0.204; C 2.082 -2.485 -2.090; C 2.296 -1.926 -0.693; N 1.051 -1.683 0.030; C 0.606 -2.942 0.632; C 1.333 -3.271 1.927; H 3.040 -2.718 -2.562; H 1.487 -3.399 -2.072; H 1.561 -1.761 -2.716; H 2.904 -2.633 -0.118; H 2.873 -1.008 -0.752; H 0.769 -3.755 -0.085; H -0.463 -2.927 0.804; H 2.410 -3.373 1.777; H 1.178 -2.491 2.676; H 0.965 -4.213 2.339; C 0.260 0.996 4.079; C 0.836 1.099 2.674; N -0.127 1.150 1.588; C -1.272 2.015 1.779; C -0.932 3.496 1.746; H -0.381 0.123 4.196; H 1.082 0.911 4.791; H -0.315 1.881 4.351; H 1.496 1.978 2.647; H 1.484 0.235 2.504; H -1.782 1.781 2.723; H -1.997 1.791 0.994; H -1.830 4.095 1.909; H -0.210 3.760 2.522; H -0.506 3.775 0.780; C 2.692 2.780 0.410; C 2.722 1.317 -0.014; N 1.587 0.913 -0.823; C 1.861 1.015 -2.244; C 2.293 2.376 -2.776; H 1.725 3.023 0.846; H 2.858 3.454 -0.429; H 3.467 2.971 1.156; H 2.759 0.693 0.883; H 3.658 1.117 -0.556; H 0.980 0.679 -2.786; H 2.660 0.300 -2.498; H 1.574 3.157 -2.524; H 2.369 2.325 -3.864; H 3.270 2.675 -2.396"}}, "rates": {"method": "Transition-state theory for this one path, with no tunnelling or recrossing. It's capped where the step or its reverse would outrun the collisions of hard spheres 5 Å across. It's the forward rate alone, in the high-pressure limit, so a small molecule at a reactor's pressure can be far slower, and a surface far faster. The rates aren't checked against measurements, and an error of 10 kJ/mol changes one 8-fold at 300 °C. The methods share their entropies, whose error can be tenfold too, and isn't in the spread.", "200 °C": {"log10_of_the_rate_per_s": {"ωB97M-V": -15.9, "PBE0-D3(BJ)": -15.1, "r²SCAN-D4": -14.5, "ωB97M(2)": -16.7}, "spread_across_methods_in_powers_of_ten": 2.3, "in_ωB97M-V": {"set_by": "the saddle", "ΔH_kJ_per_mol": 265, "log10_of_the_prefactor_of_exp(−ΔH/RT)_per_s": 13.4}}, "300 °C": {"log10_of_the_rate_per_s": {"ωB97M-V": -10.7, "PBE0-D3(BJ)": -10.1, "r²SCAN-D4": -9.6, "ωB97M(2)": -11.4}, "spread_across_methods_in_powers_of_ten": 1.9, "in_ωB97M-V": {"set_by": "the saddle", "ΔH_kJ_per_mol": 265, "log10_of_the_prefactor_of_exp(−ΔH/RT)_per_s": 13.4}}, "400 °C": {"log10_of_the_rate_per_s": {"ωB97M-V": -7.1, "PBE0-D3(BJ)": -6.6, "r²SCAN-D4": -6.1, "ωB97M(2)": -7.7}, "spread_across_methods_in_powers_of_ten": 1.6, "in_ωB97M-V": {"set_by": "the saddle", "ΔH_kJ_per_mol": 265, "log10_of_the_prefactor_of_exp(−ΔH/RT)_per_s": 13.5}}}, "species": [{"species": "Mo(NEt2)5", "name": "pentakis(diethylamido)molybdenum", "formula": "C20H50MoN5", "spin": "doublet", "⟨S²⟩_in_ωB97M-V": 0.759, "starts_relaxed": {"by the learned potential": 72, "by DFT, until clearly higher": 2}, "in_PBE0-D3(BJ)": {"bonds_to_the_centre": [{"ligand": "NEt2", "count": 1, "distances_Å": {"Mo–N": 1.947}, "bond_order": 1.06, "relaxed_force_constant_N_per_m": 303, "ligand's_intrinsic_charge_e": -0.18}, {"ligand": "NEt2", "count": 2, "distances_Å": {"Mo–N": 2.009}, "bond_order": 0.84, "relaxed_force_constant_N_per_m": 242, "ligand's_intrinsic_charge_e": -0.28}, {"ligand": "NEt2", "count": 1, "distances_Å": {"Mo–N": 2.029}, "bond_order": 0.84, "relaxed_force_constant_N_per_m": 239, "ligand's_intrinsic_charge_e": -0.32}, {"ligand": "NEt2", "count": 1, "distances_Å": {"Mo–N": 2.047}, "bond_order": 0.83, "relaxed_force_constant_N_per_m": 225, "ligand's_intrinsic_charge_e": -0.33}], "angles_degrees": {"N–Mo–N": [87, 90, 96, 97, 103, 154, 166]}, "centre's_charge_e": {"intrinsic": 1.4, "Bader": 2.22}, "centre's_intrinsic_spin_population": 0.95, "dipole_moment_D": 0.33, "highest_filled_level_eV": -4.53, "orbital_gap_eV": 3.08, "zero_point_energy_kJ_per_mol": 1834.4, "entropy_at_298_K_J_per_mol_K": 877, "strongest_harmonic_infrared_bands_[cm⁻¹,km/mol]": [[1042, 279], [2961, 226], [2984, 246], [3049, 246], [3129, 166]], "atoms_Å": "Mo 0.000 0.000 0.000; C -2.292 2.361 -2.264; C -0.870 1.828 -2.173; N -0.798 0.454 -1.717; C -1.509 -0.508 -2.537; C -1.155 -0.450 -4.015; H -2.874 1.844 -3.029; H -2.281 3.423 -2.518; H -2.808 2.242 -1.310; H -0.302 2.442 -1.476; H -0.384 1.939 -3.153; H -2.597 -0.388 -2.435; H -1.270 -1.499 -2.153; H -1.650 -1.268 -4.540; H -0.080 -0.552 -4.168; H -1.478 0.482 -4.480; C -2.093 -2.585 2.640; C -1.430 -1.286 2.198; N -1.621 -0.855 0.822; C -3.010 -0.810 0.406; C -3.560 -2.091 -0.215; H -1.802 -3.435 2.025; H -1.802 -2.799 3.671; H -3.181 -2.503 2.622; H -1.780 -0.500 2.882; H -0.351 -1.369 2.374; H -3.646 -0.542 1.264; H -3.124 -0.001 -0.318; H -4.591 -1.930 -0.540; H -3.556 -2.925 0.485; H -2.976 -2.384 -1.087; C 1.901 -2.156 -2.534; C 2.045 -2.092 -1.022; N 0.779 -1.842 -0.344; C 0.132 -3.118 -0.083; C 0.732 -3.901 1.079; H 2.854 -2.411 -3.005; H 1.167 -2.907 -2.835; H 1.574 -1.191 -2.920; H 2.480 -3.034 -0.669; H 2.760 -1.313 -0.773; H 0.188 -3.743 -0.987; H -0.923 -2.942 0.104; H 1.784 -4.138 0.914; H 0.660 -3.336 2.009; H 0.202 -4.848 1.215; C 0.902 3.100 2.740; C 0.489 2.779 1.310; N -0.408 1.641 1.154; C -1.632 1.882 1.906; C -2.332 3.202 1.602; H 1.358 2.235 3.224; H 1.637 3.909 2.737; H 0.063 3.425 3.358; H 0.021 3.675 0.878; H 1.374 2.598 0.714; H -1.440 1.842 2.988; H -2.329 1.083 1.686; H -3.317 3.202 2.074; H -1.791 4.071 1.979; H -2.473 3.334 0.528; C 2.581 -0.115 1.818; C 2.900 0.697 0.577; N 1.829 0.741 -0.402; C 2.309 1.269 -1.665; C 2.696 2.743 -1.662; H 2.449 -1.171 1.583; H 1.667 0.244 2.299; H 3.390 -0.019 2.544; H 3.809 0.289 0.106; H 3.179 1.714 0.891; H 1.542 1.102 -2.420; H 3.188 0.685 -1.982; H 1.843 3.376 -1.414; H 3.053 3.033 -2.653; H 3.495 2.957 -0.951"}}, {"species": "Mo(NHEt)(NEt2)4", "name": "tetrakis(diethylamido)(ethylamido)molybdenum", "formula": "C18H46MoN5", "spin": "doublet", "⟨S²⟩_in_ωB97M-V": 0.758, "starts_relaxed": {"by the learned potential": 76, "by DFT, until clearly higher": 3}, "in_PBE0-D3(BJ)": {"bonds_to_the_centre": [{"ligand": "NHEt", "count": 1, "distances_Å": {"Mo–N": 1.997}, "bond_order": 0.88, "relaxed_force_constant_N_per_m": 277, "ligand's_intrinsic_charge_e": -0.32}, {"ligand": "NEt2", "count": 1, "distances_Å": {"Mo–N": 1.952}, "bond_order": 1.02, "relaxed_force_constant_N_per_m": 298, "ligand's_intrinsic_charge_e": -0.21}, {"ligand": "NEt2", "count": 2, "distances_Å": {"Mo–N": 2.015}, "bond_order": 0.85, "relaxed_force_constant_N_per_m": 241, "ligand's_intrinsic_charge_e": -0.29}, {"ligand": "NEt2", "count": 1, "distances_Å": {"Mo–N": 2.005}, "bond_order": 0.85, "relaxed_force_constant_N_per_m": 248, "ligand's_intrinsic_charge_e": -0.28}], "angles_degrees": {"N–Mo–N": [83, 88, 89, 93, 95, 97, 105, 109, 146, 166]}, "centre's_charge_e": {"intrinsic": 1.41, "Bader": 2.24}, "centre's_intrinsic_spin_population": 0.95, "dipole_moment_D": 0.54, "highest_filled_level_eV": -4.57, "orbital_gap_eV": 3.19, "zero_point_energy_kJ_per_mol": 1682.0, "entropy_at_298_K_J_per_mol_K": 852, "strongest_harmonic_infrared_bands_[cm⁻¹,km/mol]": [[1042, 244], [2961, 211], [2980, 225], [3048, 190], [3123, 220]], "atoms_Å": "Mo 0.000 0.000 0.000; C 1.639 1.361 3.684; C 1.899 1.325 2.187; N 0.675 1.218 1.432; H 1.127 0.452 4.007; H 1.005 2.211 3.951; H 2.572 1.451 4.244; H 2.469 2.223 1.903; H 2.530 0.469 1.952; H 0.044 1.961 1.695; C -2.183 -3.521 0.124; C -2.181 -2.019 0.364; N -0.913 -1.504 0.844; C -0.498 -1.985 2.147; C -1.367 -1.493 3.295; H -1.391 -3.807 -0.568; H -2.047 -4.082 1.050; H -3.139 -3.826 -0.304; H -3.000 -1.778 1.057; H -2.414 -1.506 -0.571; H -0.464 -3.083 2.158; H 0.523 -1.646 2.320; H -2.403 -1.822 3.195; H -1.352 -0.403 3.337; H -0.990 -1.879 4.244; C 3.127 -2.293 1.540; C 2.197 -2.170 0.338; N 1.840 -0.820 -0.051; C 3.005 -0.118 -0.559; C 2.722 1.226 -1.203; H 2.691 -1.830 2.428; H 4.096 -1.826 1.360; H 3.307 -3.346 1.766; H 1.281 -2.727 0.532; H 2.681 -2.665 -0.519; H 3.743 0.035 0.241; H 3.515 -0.763 -1.294; H 3.657 1.667 -1.554; H 2.049 1.130 -2.056; H 2.271 1.920 -0.492; C -0.904 1.226 -3.817; C -1.278 0.151 -2.804; N -0.175 -0.315 -1.976; C 0.692 -1.189 -2.756; C 0.258 -2.645 -2.708; H -1.783 1.528 -4.391; H -0.153 0.877 -4.527; H -0.504 2.110 -3.319; H -2.071 0.519 -2.157; H -1.700 -0.707 -3.349; H 0.713 -0.856 -3.800; H 1.714 -1.118 -2.391; H -0.779 -2.764 -3.030; H 0.885 -3.260 -3.360; H 0.342 -3.026 -1.691; C -1.493 3.752 0.238; C -1.437 2.502 -0.631; N -1.584 1.228 0.050; C -2.752 1.159 0.900; C -4.074 1.258 0.150; H -0.734 3.740 1.022; H -1.309 4.632 -0.381; H -2.468 3.883 0.711; H -2.193 2.604 -1.423; H -0.474 2.489 -1.152; H -2.717 0.221 1.446; H -2.720 1.948 1.666; H -4.149 0.470 -0.602; H -4.911 1.150 0.842; H -4.187 2.218 -0.357"}}, {"species": "C2H4", "name": "ethylene", "formula": "C2H4", "smiles": "C=C", "spin": "singlet"}], "run_times": ["search over shapes, conformers and spins, with the learned potential OrbMol-v2, 3 runs (6 to 76 atoms): 14 to 2,470 s each on 4 vCPUs (AMD EPYC).", "PBE0-D3(BJ) relaxations and vibrations, in the DFT code, 2 runs (70 to 76 atoms): 222 to 235 s each on one H200.", "single points in four functionals, with PBE0's charges and bond orders, in the DFT code, 3 runs (70 to 76 atoms): 74 to 105 s each on one H200.", "PBE0-D3(BJ) relaxations and vibrations, in the DFT code (6 atoms): 10 s on 4 vCPUs (AMD EPYC).", "single points in four functionals, with PBE0's charges and bond orders, in the DFT code (6 atoms): 17 s on 4 vCPUs (AMD EPYC).", "PBE0 single points without and with spin–orbit coupling, in the DFT code, 3 runs (70 to 76 atoms): 694 to 1,114 s each on 32 vCPUs (AMD EPYC).", "PBE0 single points without and with spin–orbit coupling, in the DFT code (6 atoms): 3 s on 4 vCPUs (AMD EPYC).", "search for the saddle point, with the learned potential OrbMol-v2 (76 atoms): 10,515 s on 4 vCPUs (AMD EPYC).", "PBE0-D3(BJ) saddle search and vibrations, in the DFT code (76 atoms): 219 s on one H100."]}